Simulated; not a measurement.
{"formula": "Y2NiP", "space_group": "Amm2", "property": "plasma frequency and Fermi velocity", "method": {"name": "r²SCAN", "program": "The DFT code and BoltzTraP2 26.3.1", "known_error": "In our tests on 28 metals, its plasma frequencies missed the measured ones by 13% in the median and were mostly too high, most of all in the magnets Fe and FeSn, at 1.7 and 2.6 times the measured."}, "notes": ["BoltzTraP2 interpolated the bands from 440 irreducible k-points. The sums over the Fermi surface are at 300 K, without spin–orbit coupling. The plasma frequency is Drude's, unscreened. All electrons are taken to have one mean free path λ, which isn't calculated. Correlations that make electrons heavier are left out.", "These are the figures of the magnetic order that is given, and can change much with that order."], "caution": "The crystal's structure or ground state is in some doubt; see the notes after the results.", "structure": {"cell": {"a": 3.977, "b": 3.908, "c": 10.457}, "sites": [["Y", "2a", 0, 0, 0], ["Y", "2b", 0.5, 0, 0.2785], ["Ni", "2a", 0, 0, 0.7095], ["P", "2b", 0.5, 0, 0.5694]], "relaxed_in": "r²SCAN", "starting_structure": "a calculated one from the Alexandria database"}, "values": {"plasma_frequency_eV": 2.82, "rms_fermi_velocity_1e5_m_per_s": 3.16, "resistivity_times_mean_free_path_1e-16_ohm_m2": 21.4, "lowest_plasma_frequency_eV": 1.93, "highest_plasma_frequency_eV": 3.79, "resistivity_times_mean_free_path_along_best_axis_1e-16_ohm_m2": 13.1, "resistivity_times_mean_free_path_along_worst_axis_1e-16_ohm_m2": 38.7, "spin_polarisation_of_current_percent": 7}, "ground_state": {"method": "r²SCAN", "program": "dft", "energy_above_hull_meV_per_atom": 67, "magnetic_order": "ferromagnetic", "kind_of_order_is_decided_in_this_method": false}, "notes_on_the_results": {"notes": ["The plasma frequency is 3.79 eV along b, 2.41 along a and 1.93 along c, with a root mean square of 2.82.", "The resistivity times λ is 13.1 × 10⁻¹⁶ Ω m² along b, 26.2 along a and 38.7 along c, with a harmonic mean of 21.4.", "The mean plasma frequency is 2.07 eV for the majority spin and 1.92 eV for the minority spin, which add in squares. In these sums the two spins have 0.40 and 0.22 states per eV and atom, with root-mean-square velocities of 2.89 and 3.59 × 10⁵ m/s. With one relaxation time, the current's spin polarisation is 7%, in favour of the majority spin.", "The remaining notes are on the crystal's structure and ground state.", "DFT often gives a metal weak moments that the real one lacks, so this one's may not be real."]}, "run_times": {"this_property": ["r²SCAN single point with band energies, 3 runs (4 atoms, 2,646 k-points, spin-polarised): from 43 s (bands at 320 k-points) to 53 s (bands at 440 k-points) on 16 vCPUs (AMD EPYC), summing to 2.4 min.", "BoltzTraP2, band interpolation and Boltzmann transport, 2 runs (4 atoms, 8 bands): 6 s (168 irreducible k-points) and 7 s (440 irreducible k-points) on 4 vCPUs (AMD EPYC).", "Together these used 39 vCPU-minutes."]}}